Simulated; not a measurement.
{"material": "amorphous Y₁O₁.₂₉N₀.₁₄ on 4H-SiC", "family": "amorphous insulators on GaN and silicon carbide", "design": {"channel": "4H-SiC", "host": "Y", "guest": "Y", "share": 0.1, "nitrogen": 0.1}, "what": "one periodic stack of amorphous Y₁O₁.₂₉N₀.₁₄ and 4H-SiC(0001), with two interfaces", "formula": "Y38C120H24N6O60Si120", "method": "Quenched from the melt with the learned potential PET-MAD, and partly relaxed in r²SCAN with the channel's inner planes held. The barriers use this stack's line-up, HSE06 edges for the channel, and dielectric-dependent PBE0 edges for the vibrating glass. The channel is two mirrored halves, whose backs are capped with hydrogen and face each other across a gap.", "check_against_measurements": {"summary": "Barriers for holes were compared with 18 photoemission values from three groups, mostly of simple oxides on GaN. A change of insulator within one group's values was 0.63 eV off, against 1.03 eV for predicting no change, but among the metal oxides alone it was hardly better than predicting no change. Barriers for electrons failed the same check (1.6 eV off, no better than no change), and oxynitrides, the interface's own dipole and the other properties are unchecked.", "properties": {"barrier for holes": {"bar": "missed, with an error in a change of 0.63 eV, where 0.5 was allowed and predicting no change gives 1.03", "least_change_taken_as_resolved": "0.65 eV"}}, "failed": {"barrier for electrons": "an error in a change of 1.63 eV, against a bar of 0.50 and 1.60 for predicting no change"}}, "known_limit": "Against 12 measured cases on GaN and SiC, ten of this method's conduction edges were within about 0.8 eV, as often high as low. MgO's was about 3 eV too low, and that of an oxide of Al and Ti 1.5 eV too high. So a change in the barrier for electrons between insulators was no better than predicting none.", "caveats": ["By our own rule, a cell is partly crystallised if its cations' strongest Bragg peak is over half a perfect crystal's. Glassy ones have 0.15 to 0.4 of it, and some lie between.", "The hybrid's gaps of these glasses can miss those of real films by about 2 eV either way. Silica's is 9.9 eV against a measured 8.9 (Afanas'ev and Stesmans, 2000), and MgO's barriers on GaN are 2.3 eV for holes and 0.1 for electrons, against a measured 1.2 and 2.8 (Supardan and colleagues, 2019)."], "quench_ps": 13.8, "partly_crystallised": false, "strongest_bragg_peak_of_the_cations": 0.358, "barriers_ev": {"electrons": -0.342, "holes": 1.512}, "r2scan_gap_at_one_k_point_ev": 1.202, "largest_force_left_ev_angstrom": 0.075, "structure_from_learned_potential": {"lattice_angstrom": [[9.228, 5.328, 0.0], [-9.228, 5.328, 0.0], [0.0, 0.0, 45.363]], "sites_fractional": [["Si", 0.9947, 0.5002, 0.6037], ["Si", 0.1659, 0.8349, 0.6046], ["Si", 0.9991, 0.0035, 0.6037], ["Si", 0.1627, 0.3337, 0.6016], ["Si", 0.3283, 0.6661, 0.6057], ["Si", 0.3321, 0.1683, 0.6041], ["Si", 0.4947, 0.4998, 0.6048], ["Si", 0.6687, 0.8354, 0.6043], ["Si", 0.5, 0.0025, 0.6083], ["Si", 0.6622, 0.3372, 0.6045], ["Si", 0.8274, 0.6648, 0.6056], ["Si", 0.8302, 0.1686, 0.604], ["C", 0.1643, 0.6676, 0.5905], ["C", 0.3334, 0.0014, 0.5911], ["C", 0.1657, 0.1673, 0.5895], ["C", 0.3305, 0.5022, 0.5902], ["C", 0.4977, 0.8339, 0.5918], ["C", 0.4961, 0.3348, 0.59], ["C", 0.6622, 0.6658, 0.5903], ["C", 0.8332, 0.0031, 0.5898], ["C", 0.6633, 0.1685, 0.5911], ["C", 0.8295, 0.5005, 0.5899], ["C", 0.9979, 0.8344, 0.5909], ["C", 0.9966, 0.3339, 0.5896], ["Si", 0.1666, 0.6672, 0.549], ["Si", 0.3339, 0.0002, 0.5494], ["Si", 0.1666, 0.1668, 0.5482], ["Si", 0.3331, 0.5007, 0.5486], ["Si", 0.4993, 0.8336, 0.5498], ["Si", 0.4996, 0.3337, 0.5487], ["Si", 0.6657, 0.6662, 0.5491], ["Si", 0.8331, 0.0003, 0.5486], ["Si", 0.6655, 0.1666, 0.5494], ["Si", 0.8324, 0.5001, 0.5488], ["Si", 0.9995, 0.8333, 0.5492], ["Si", 0.9994, 0.3333, 0.5483], ["C", 0.1667, 0.5, 0.5348], ["C", 0.3333, 0.8333, 0.5348], ["C", 0.1667, 1.0, 0.5348], ["C", 0.3333, 0.3333, 0.5348], ["C", 0.5, 0.6667, 0.5348], ["C", 0.5, 0.1667, 0.5348], ["C", 0.6667, 0.5, 0.5348], ["C", 0.8333, 0.8333, 0.5348], ["C", 0.6667, 1.0, 0.5348], ["C", 0.8333, 0.3333, 0.5348], ["C", 0.0, 0.6667, 0.5348], ["C", 0.0, 0.1667, 0.5348], ["Si", 0.1667, 0.5, 0.4931], ["Si", 0.3333, 0.8333, 0.4931], ["Si", 0.1667, 1.0, 0.4931], ["Si", 0.3333, 0.3333, 0.4931], ["Si", 0.5, 0.6667, 0.4931], ["Si", 0.5, 0.1667, 0.4931], ["Si", 0.6667, 0.5, 0.4931], ["Si", 0.8333, 0.8333, 0.4931], ["Si", 0.6667, 1.0, 0.4931], ["Si", 0.8333, 0.3333, 0.4931], ["Si", 0.0, 0.6667, 0.4931], ["Si", 0.0, 0.1667, 0.4931], ["C", 0.1667, 0.6667, 0.4792], ["C", 0.3333, 0.0, 0.4792], ["C", 0.1667, 0.1667, 0.4792], ["C", 0.3333, 0.5, 0.4792], ["C", 0.5, 0.8333, 0.4792], ["C", 0.5, 0.3333, 0.4792], ["C", 0.6667, 0.6667, 0.4792], ["C", 0.8333, 0.0, 0.4792], ["C", 0.6667, 0.1667, 0.4792], ["C", 0.8333, 0.5, 0.4792], ["C", 0.0, 0.8333, 0.4792], ["C", 0.0, 0.3333, 0.4792], ["Si", 0.1667, 0.6667, 0.4376], ["Si", 0.3333, 0.0, 0.4376], ["Si", 0.1667, 0.1667, 0.4376], ["Si", 0.3333, 0.5, 0.4376], ["Si", 0.5, 0.8333, 0.4376], ["Si", 0.5, 0.3333, 0.4376], ["Si", 0.6667, 0.6667, 0.4376], ["Si", 0.8333, 0.0, 0.4376], ["Si", 0.6667, 0.1667, 0.4376], ["Si", 0.8333, 0.5, 0.4376], ["Si", 0.0, 0.8333, 0.4376], ["Si", 0.0, 0.3333, 0.4376], ["C", 1.0, 0.5, 0.4238], ["C", 0.1667, 0.8333, 0.4238], ["C", 0.0, 0.0, 0.4238], ["C", 0.1667, 0.3333, 0.4238], ["C", 0.3333, 0.6667, 0.4238], ["C", 0.3333, 0.1667, 0.4238], ["C", 0.5, 0.5, 0.4238], ["C", 0.6667, 0.8333, 0.4238], ["C", 0.5, 1.0, 0.4238], ["C", 0.6667, 0.3333, 0.4238], ["C", 0.8333, 0.6667, 0.4238], ["C", 0.8333, 0.1667, 0.4238], ["Si", 1.0, 0.5, 0.3821], ["Si", 0.1667, 0.8333, 0.3821], ["Si", 0.0, 0.0, 0.3821], ["Si", 0.1667, 0.3333, 0.3821], ["Si", 0.3333, 0.6667, 0.3821], ["Si", 0.3333, 0.1667, 0.3821], ["Si", 0.5, 0.5, 0.3821], ["Si", 0.6667, 0.8333, 0.3821], ["Si", 0.5, 1.0, 0.3821], ["Si", 0.6667, 0.3333, 0.3821], ["Si", 0.8333, 0.6667, 0.3821], ["Si", 0.8333, 0.1667, 0.3821], ["C", 0.1667, 0.6667, 0.3682], ["C", 0.3333, 0.0, 0.3682], ["C", 0.1667, 0.1667, 0.3682], ["C", 0.3333, 0.5, 0.3682], ["C", 0.5, 0.8333, 0.3682], ["C", 0.5, 0.3333, 0.3682], ["C", 0.6667, 0.6667, 0.3682], ["C", 0.8333, 0.0, 0.3682], ["C", 0.6667, 0.1667, 0.3682], ["C", 0.8333, 0.5, 0.3682], ["C", 0.0, 0.8333, 0.3682], ["C", 0.0, 0.3333, 0.3682], ["H", 0.1667, 0.6667, 0.3446], ["H", 0.3333, 0.0, 0.3446], ["H", 0.1667, 0.1667, 0.3446], ["H", 0.3333, 0.5, 0.3446], ["H", 0.5, 0.8333, 0.3446], ["H", 0.5, 0.3333, 0.3446], ["H", 0.6667, 0.6667, 0.3446], ["H", 0.8333, 0.0, 0.3446], ["H", 0.6667, 0.1667, 0.3446], ["H", 0.8333, 0.5, 0.3446], ["H", 0.0, 0.8333, 0.3446], ["H", 0.0, 0.3333, 0.3446], ["Si", 0.0062, 0.5082, 0.0018], ["Si", 0.1686, 0.8372, 0.0008], ["Si", 0.9961, 0.9946, 0.9999], ["Si", 0.1654, 0.336, 0.9965], ["Si", 0.3358, 0.6717, 0.9989], ["Si", 0.3368, 0.1704, 0.9979], ["Si", 0.5031, 0.5022, 0.9977], ["Si", 0.6666, 0.8351, 0.9998], ["Si", 0.5006, 0.0009, 0.0001], ["Si", 0.6768, 0.3352, 0.9999], ["Si", 0.8356, 0.6667, 1.0], ["Si", 0.8328, 0.1643, 0.0016], ["C", 0.1723, 0.6725, 0.0146], ["C", 0.3355, 0.0048, 0.0135], ["C", 0.1671, 0.1681, 0.0115], ["C", 0.3348, 0.5011, 0.0118], ["C", 0.5011, 0.8351, 0.0139], ["C", 0.505, 0.3361, 0.0118], ["C", 0.6674, 0.6674, 0.0128], ["C", 0.8332, 0.9988, 0.0146], ["C", 0.6673, 0.1663, 0.0144], ["C", 0.8365, 0.5025, 0.0146], ["C", 0.0004, 0.8324, 0.0145], ["C", 0.0011, 0.3353, 0.0133], ["Si", 0.1681, 0.6679, 0.0558], ["Si", 0.3337, 0.0012, 0.0553], ["Si", 0.167, 0.1673, 0.0544], ["Si", 0.3336, 0.4999, 0.0544], ["Si", 0.5, 0.8334, 0.0554], ["Si", 0.5006, 0.3339, 0.0546], ["Si", 0.6663, 0.6665, 0.055], ["Si", 0.8331, 0.9995, 0.0558], ["Si", 0.6665, 0.1665, 0.0558], ["Si", 0.8336, 0.5004, 0.0559], ["Si", 0.9999, 0.8331, 0.0557], ["Si", 0.0008, 0.3336, 0.0552], ["C", 0.1667, 0.5, 0.0693], ["C", 0.3333, 0.8333, 0.0693], ["C", 0.1667, 1.0, 0.0693], ["C", 0.3333, 0.3333, 0.0693], ["C", 0.5, 0.6667, 0.0693], ["C", 0.5, 0.1667, 0.0693], ["C", 0.6667, 0.5, 0.0693], ["C", 0.8333, 0.8333, 0.0693], ["C", 0.6667, 1.0, 0.0693], ["C", 0.8333, 0.3333, 0.0693], ["C", 0.0, 0.6667, 0.0693], ["C", 0.0, 0.1667, 0.0693], ["Si", 0.1667, 0.5, 0.111], ["Si", 0.3333, 0.8333, 0.111], ["Si", 0.1667, 1.0, 0.111], ["Si", 0.3333, 0.3333, 0.111], ["Si", 0.5, 0.6667, 0.111], ["Si", 0.5, 0.1667, 0.111], ["Si", 0.6667, 0.5, 0.111], ["Si", 0.8333, 0.8333, 0.111], ["Si", 0.6667, 1.0, 0.111], ["Si", 0.8333, 0.3333, 0.111], ["Si", 0.0, 0.6667, 0.111], ["Si", 0.0, 0.1667, 0.111], ["C", 0.1667, 0.6667, 0.1249], ["C", 0.3333, 0.0, 0.1249], ["C", 0.1667, 0.1667, 0.1249], ["C", 0.3333, 0.5, 0.1249], ["C", 0.5, 0.8333, 0.1249], ["C", 0.5, 0.3333, 0.1249], ["C", 0.6667, 0.6667, 0.1249], ["C", 0.8333, 0.0, 0.1249], ["C", 0.6667, 0.1667, 0.1249], ["C", 0.8333, 0.5, 0.1249], ["C", 0.0, 0.8333, 0.1249], ["C", 0.0, 0.3333, 0.1249], ["Si", 0.1667, 0.6667, 0.1665], ["Si", 0.3333, 0.0, 0.1665], ["Si", 0.1667, 0.1667, 0.1665], ["Si", 0.3333, 0.5, 0.1665], ["Si", 0.5, 0.8333, 0.1665], ["Si", 0.5, 0.3333, 0.1665], ["Si", 0.6667, 0.6667, 0.1665], ["Si", 0.8333, 0.0, 0.1665], ["Si", 0.6667, 0.1667, 0.1665], ["Si", 0.8333, 0.5, 0.1665], ["Si", 0.0, 0.8333, 0.1665], ["Si", 0.0, 0.3333, 0.1665], ["C", 1.0, 0.5, 0.1803], ["C", 0.1667, 0.8333, 0.1803], ["C", 0.0, 0.0, 0.1803], ["C", 0.1667, 0.3333, 0.1803], ["C", 0.3333, 0.6667, 0.1803], ["C", 0.3333, 0.1667, 0.1803], ["C", 0.5, 0.5, 0.1803], ["C", 0.6667, 0.8333, 0.1803], ["C", 0.5, 1.0, 0.1803], ["C", 0.6667, 0.3333, 0.1803], ["C", 0.8333, 0.6667, 0.1803], ["C", 0.8333, 0.1667, 0.1803], ["Si", 1.0, 0.5, 0.222], ["Si", 0.1667, 0.8333, 0.222], ["Si", 0.0, 0.0, 0.222], ["Si", 0.1667, 0.3333, 0.222], ["Si", 0.3333, 0.6667, 0.222], ["Si", 0.3333, 0.1667, 0.222], ["Si", 0.5, 0.5, 0.222], ["Si", 0.6667, 0.8333, 0.222], ["Si", 0.5, 1.0, 0.222], ["Si", 0.6667, 0.3333, 0.222], ["Si", 0.8333, 0.6667, 0.222], ["Si", 0.8333, 0.1667, 0.222], ["C", 0.1667, 0.6667, 0.2359], ["C", 0.3333, 0.0, 0.2359], ["C", 0.1667, 0.1667, 0.2359], ["C", 0.3333, 0.5, 0.2359], ["C", 0.5, 0.8333, 0.2359], ["C", 0.5, 0.3333, 0.2359], ["C", 0.6667, 0.6667, 0.2359], ["C", 0.8333, 0.0, 0.2359], ["C", 0.6667, 0.1667, 0.2359], ["C", 0.8333, 0.5, 0.2359], ["C", 0.0, 0.8333, 0.2359], ["C", 0.0, 0.3333, 0.2359], ["H", 0.1667, 0.6667, 0.2595], ["H", 0.3333, 0.0, 0.2595], ["H", 0.1667, 0.1667, 0.2595], ["H", 0.3333, 0.5, 0.2595], ["H", 0.5, 0.8333, 0.2595], ["H", 0.5, 0.3333, 0.2595], ["H", 0.6667, 0.6667, 0.2595], ["H", 0.8333, 0.0, 0.2595], ["H", 0.6667, 0.1667, 0.2595], ["H", 0.8333, 0.5, 0.2595], ["H", 0.0, 0.8333, 0.2595], ["H", 0.0, 0.3333, 0.2595], ["O", 0.0399, 0.309, 0.8102], ["O", 0.9769, 0.9729, 0.9644], ["Y", 0.5578, 0.3338, 0.9325], ["Y", 0.0639, 0.9345, 0.7356], ["Y", 0.7487, 0.8994, 0.7329], ["O", 0.2086, 0.8012, 0.9027], ["O", 0.0531, 0.6562, 0.8488], ["Y", 0.0419, 0.3248, 0.7405], ["O", 0.4759, 0.4861, 0.6408], ["O", 0.7023, 0.337, 0.964], ["O", 0.5144, 0.8674, 0.8484], ["O", 0.1697, 0.8432, 0.9648], ["O", 0.0562, 0.899, 0.7932], ["O", 0.0094, 0.018, 0.6399], ["O", 0.1301, 0.8066, 0.7031], ["O", 0.168, 0.8381, 0.6409], ["Y", 0.2779, 0.3182, 0.6684], ["N", 0.1558, 0.3404, 0.958], ["O", 0.6222, 0.5144, 0.9041], ["O", 0.6509, 0.3451, 0.6403], ["Y", 0.9357, 0.3451, 0.938], ["O", 0.2145, 0.0747, 0.9048], ["O", 0.2761, 0.789, 0.7892], ["Y", 0.4923, 0.7888, 0.8026], ["O", 0.8394, 0.7377, 0.7483], ["O", 0.8276, 0.5303, 0.7962], ["N", 0.7693, 0.9456, 0.8005], ["Y", 0.3006, 0.4269, 0.8024], ["O", 0.7836, 0.1521, 0.852], ["O", 0.3297, 0.6925, 0.7025], ["Y", 0.2622, 0.7775, 0.7402], ["Y", 0.8004, 0.5515, 0.8706], ["Y", 0.0914, 0.132, 0.9337], ["Y", 0.524, 0.8244, 0.6686], ["Y", 0.3605, 0.2536, 0.7372], ["Y", 0.0967, 0.9092, 0.8709], ["Y", 0.0134, 0.2754, 0.8664], ["O", 0.2748, 0.4138, 0.7553], ["O", 0.0172, 0.5276, 0.9661], ["O", 0.5552, 0.1199, 0.8007], ["O", 0.0664, 0.5578, 0.7518], ["O", 0.2193, 0.1271, 0.6986], ["O", 0.6858, 0.8463, 0.6396], ["O", 0.3202, 0.6569, 0.6421], ["Y", 0.0319, 0.0838, 0.8024], ["O", 0.8152, 0.2521, 0.7564], ["O", 0.7938, 0.4485, 0.6972], ["Y", 0.5493, 0.1082, 0.8595], ["O", 0.3097, 0.9788, 0.8484], ["O", 0.3373, 0.6786, 0.9628], ["O", 0.916, 0.7667, 0.9029], ["Y", 0.6663, 0.0066, 0.9335], ["Y", 0.3287, 0.5219, 0.9346], ["Y", 0.6517, 0.5186, 0.6729], ["Y", 0.3289, 0.9857, 0.9321], ["O", 0.7248, 0.0474, 0.7005], ["N", 0.5839, 0.3365, 0.7544], ["N", 0.5043, 0.008, 0.646], ["Y", 0.9836, 0.828, 0.6659], ["O", 0.5487, 0.1243, 0.9088], ["Y", 0.3261, 0.0181, 0.6729], ["O", 0.3106, 0.013, 0.7497], ["O", 0.9914, 0.4925, 0.6388], ["O", 0.8338, 0.1765, 0.6398], ["Y", 0.9277, 0.1088, 0.6745], ["O", 0.6633, 0.838, 0.9636], ["O", 0.019, 0.1069, 0.7528], ["N", 0.8169, 0.6595, 0.6423], ["O", 0.2068, 0.488, 0.8911], ["O", 0.324, 0.171, 0.6401], ["Y", 0.8018, 0.7327, 0.798], ["O", 0.3116, 0.2257, 0.7996], ["O", 0.4994, 0.9988, 0.9639], ["O", 0.838, 0.6626, 0.9639], ["Y", 0.8202, 0.5029, 0.7441], ["O", 0.4392, 0.4226, 0.7023], ["Y", 0.6978, 0.224, 0.6721], ["Y", 0.123, 0.5654, 0.6756], ["O", 0.5384, 0.5834, 0.7986], ["O", 0.8241, 0.1536, 0.9655], ["Y", 0.2685, 0.7004, 0.8668], ["Y", 0.7863, 0.1669, 0.8031], ["Y", 0.583, 0.3643, 0.8029], ["O", 0.3451, 0.1755, 0.9608], ["O", 0.0154, 0.0742, 0.8529], ["Y", 0.2992, 0.9997, 0.8009], ["O", 0.5086, 0.5031, 0.9602], ["O", 0.8141, 0.7473, 0.8461], ["O", 0.2768, 0.5952, 0.8237], ["O", 0.6648, 0.8526, 0.9026], ["Y", 0.0727, 0.5924, 0.8042], ["Y", 0.7222, 0.7171, 0.9302], ["Y", 0.7527, 0.9143, 0.8578], ["O", 0.9194, 0.9312, 0.7007], ["Y", 0.4353, 0.5987, 0.7272], ["O", 0.5086, 0.1474, 0.7018], ["Y", 0.0148, 0.6793, 0.9331], ["Y", 0.5797, 0.1317, 0.7452], ["N", 0.0873, 0.3429, 0.6913], ["O", 0.9304, 0.1722, 0.9088], ["O", 0.6379, 0.3411, 0.8487], ["O", 0.8918, 0.4711, 0.9061], ["O", 0.6218, 0.7247, 0.7012], ["O", 0.5059, 0.8184, 0.752]]}, "structure_after_r2scan": {"lattice_angstrom": [[9.228, 5.328, 0.0], [-9.228, 5.328, 0.0], [0.0, 0.0, 45.363]], "sites_fractional": [["Si", 0.996, 0.5016, 0.6041], ["Si", 0.1669, 0.8344, 0.604], ["Si", 0.9981, 0.001, 0.6035], ["Si", 0.1632, 0.3339, 0.5953], ["Si", 0.3283, 0.6666, 0.6059], ["Si", 0.3346, 0.1679, 0.6043], ["Si", 0.4962, 0.4979, 0.6053], ["Si", 0.6687, 0.8343, 0.6049], ["Si", 0.501, 0.0, 0.6086], ["Si", 0.6631, 0.3357, 0.6045], ["Si", 0.827, 0.6632, 0.6054], ["Si", 0.8291, 0.166, 0.6039], ["C", 0.165, 0.6669, 0.5905], ["C", 0.3346, 0.0013, 0.5912], ["C", 0.1664, 0.1672, 0.59], ["C", 0.3313, 0.5016, 0.5907], ["C", 0.4981, 0.8323, 0.5922], ["C", 0.4972, 0.3342, 0.5902], ["C", 0.6618, 0.6649, 0.5907], ["C", 0.8329, 0.0017, 0.5901], ["C", 0.6638, 0.1674, 0.5913], ["C", 0.8303, 0.4994, 0.5901], ["C", 0.9981, 0.8336, 0.5908], ["C", 0.9962, 0.3334, 0.5898], ["Si", 0.1667, 0.6675, 0.549], ["Si", 0.3348, 0.0004, 0.5494], ["Si", 0.1667, 0.166, 0.5476], ["Si", 0.3341, 0.5014, 0.548], ["Si", 0.4992, 0.8335, 0.5499], ["Si", 0.5003, 0.3336, 0.5488], ["Si", 0.6657, 0.6659, 0.5492], ["Si", 0.8324, 0.9994, 0.5487], ["Si", 0.6651, 0.166, 0.5494], ["Si", 0.8326, 0.5002, 0.5489], ["Si", 0.9989, 0.8326, 0.5491], ["Si", 0.9985, 0.3332, 0.5476], ["C", 0.1667, 0.5, 0.5348], ["C", 0.3333, 0.8333, 0.5348], ["C", 0.1667, 1.0, 0.5348], ["C", 0.3333, 0.3333, 0.5348], ["C", 0.5, 0.6667, 0.5348], ["C", 0.5, 0.1667, 0.5348], ["C", 0.6667, 0.5, 0.5348], ["C", 0.8333, 0.8333, 0.5348], ["C", 0.6667, 1.0, 0.5348], ["C", 0.8333, 0.3333, 0.5348], ["C", 0.0, 0.6667, 0.5348], ["C", 0.0, 0.1667, 0.5348], ["Si", 0.1667, 0.5, 0.4931], ["Si", 0.3333, 0.8333, 0.4931], ["Si", 0.1667, 1.0, 0.4931], ["Si", 0.3333, 0.3333, 0.4931], ["Si", 0.5, 0.6667, 0.4931], ["Si", 0.5, 0.1667, 0.4931], ["Si", 0.6667, 0.5, 0.4931], ["Si", 0.8333, 0.8333, 0.4931], ["Si", 0.6667, 1.0, 0.4931], ["Si", 0.8333, 0.3333, 0.4931], ["Si", 0.0, 0.6667, 0.4931], ["Si", 0.0, 0.1667, 0.4931], ["C", 0.1667, 0.6667, 0.4792], ["C", 0.3333, 0.0, 0.4792], ["C", 0.1667, 0.1667, 0.4792], ["C", 0.3333, 0.5, 0.4792], ["C", 0.5, 0.8333, 0.4792], ["C", 0.5, 0.3333, 0.4792], ["C", 0.6667, 0.6667, 0.4792], ["C", 0.8333, 0.0, 0.4792], ["C", 0.6667, 0.1667, 0.4792], ["C", 0.8333, 0.5, 0.4792], ["C", 0.0, 0.8333, 0.4792], ["C", 0.0, 0.3333, 0.4792], ["Si", 0.1667, 0.6667, 0.4376], ["Si", 0.3333, 0.0, 0.4376], ["Si", 0.1667, 0.1667, 0.4376], ["Si", 0.3333, 0.5, 0.4376], ["Si", 0.5, 0.8333, 0.4376], ["Si", 0.5, 0.3333, 0.4376], ["Si", 0.6667, 0.6667, 0.4376], ["Si", 0.8333, 0.0, 0.4376], ["Si", 0.6667, 0.1667, 0.4376], ["Si", 0.8333, 0.5, 0.4376], ["Si", 0.0, 0.8333, 0.4376], ["Si", 0.0, 0.3333, 0.4376], ["C", 1.0, 0.5, 0.4238], ["C", 0.1667, 0.8333, 0.4238], ["C", 0.0, 0.0, 0.4238], ["C", 0.1667, 0.3333, 0.4238], ["C", 0.3333, 0.6667, 0.4238], ["C", 0.3333, 0.1667, 0.4238], ["C", 0.5, 0.5, 0.4238], ["C", 0.6667, 0.8333, 0.4238], ["C", 0.5, 1.0, 0.4238], ["C", 0.6667, 0.3333, 0.4238], ["C", 0.8333, 0.6667, 0.4238], ["C", 0.8333, 0.1667, 0.4238], ["Si", 1.0, 0.5, 0.3821], ["Si", 0.1667, 0.8333, 0.3821], ["Si", 0.0, 0.0, 0.3821], ["Si", 0.1667, 0.3333, 0.3821], ["Si", 0.3333, 0.6667, 0.3821], ["Si", 0.3333, 0.1667, 0.3821], ["Si", 0.5, 0.5, 0.3821], ["Si", 0.6667, 0.8333, 0.3821], ["Si", 0.5, 1.0, 0.3821], ["Si", 0.6667, 0.3333, 0.3821], ["Si", 0.8333, 0.6667, 0.3821], ["Si", 0.8333, 0.1667, 0.3821], ["C", 0.1667, 0.6667, 0.3682], ["C", 0.3333, 0.0, 0.3682], ["C", 0.1667, 0.1667, 0.3682], ["C", 0.3333, 0.5, 0.3682], ["C", 0.5, 0.8333, 0.3682], ["C", 0.5, 0.3333, 0.3682], ["C", 0.6667, 0.6667, 0.3682], ["C", 0.8333, 0.0, 0.3682], ["C", 0.6667, 0.1667, 0.3682], ["C", 0.8333, 0.5, 0.3682], ["C", 0.0, 0.8333, 0.3682], ["C", 0.0, 0.3333, 0.3682], ["H", 0.1667, 0.6667, 0.3446], ["H", 0.3333, 0.0, 0.3446], ["H", 0.1667, 0.1667, 0.3446], ["H", 0.3333, 0.5, 0.3446], ["H", 0.5, 0.8333, 0.3446], ["H", 0.5, 0.3333, 0.3446], ["H", 0.6667, 0.6667, 0.3446], ["H", 0.8333, 0.0, 0.3446], ["H", 0.6667, 0.1667, 0.3446], ["H", 0.8333, 0.5, 0.3446], ["H", 0.0, 0.8333, 0.3446], ["H", 0.0, 0.3333, 0.3446], ["Si", 0.0036, 0.5019, 0.0014], ["Si", 0.1669, 0.833, 0.0009], ["Si", 0.9945, 0.992, 0.0003], ["Si", 0.1676, 0.3338, 0.997], ["Si", 0.335, 0.6694, 0.9991], ["Si", 0.3364, 0.1656, 0.9985], ["Si", 0.5038, 0.4999, 0.9982], ["Si", 0.6669, 0.832, 0.0002], ["Si", 0.5033, 0.9986, 0.0007], ["Si", 0.6731, 0.3332, 0.0003], ["Si", 0.8367, 0.6645, 0.0004], ["Si", 0.8342, 0.1661, 0.0011], ["C", 0.1697, 0.6681, 0.0143], ["C", 0.3357, 0.0004, 0.0134], ["C", 0.1671, 0.1648, 0.0116], ["C", 0.3357, 0.5, 0.012], ["C", 0.5012, 0.8321, 0.0141], ["C", 0.5024, 0.333, 0.0124], ["C", 0.6685, 0.6652, 0.0131], ["C", 0.8327, 0.9987, 0.0143], ["C", 0.6681, 0.1657, 0.0145], ["C", 0.836, 0.4996, 0.0146], ["C", 0.0005, 0.8311, 0.0147], ["C", 0.0027, 0.3333, 0.0135], ["Si", 0.1674, 0.667, 0.0556], ["Si", 0.3337, 0.0003, 0.0553], ["Si", 0.1668, 0.1666, 0.0545], ["Si", 0.3337, 0.4998, 0.0545], ["Si", 0.5, 0.8328, 0.0555], ["Si", 0.5001, 0.3333, 0.0548], ["Si", 0.6666, 0.6661, 0.0551], ["Si", 0.8329, 0.9996, 0.0556], ["Si", 0.6668, 0.1664, 0.0557], ["Si", 0.8337, 0.4999, 0.0558], ["Si", 0.9999, 0.8327, 0.0558], ["Si", 0.0009, 0.3332, 0.0553], ["C", 0.1667, 0.5, 0.0693], ["C", 0.3333, 0.8333, 0.0693], ["C", 0.1667, 1.0, 0.0693], ["C", 0.3333, 0.3333, 0.0693], ["C", 0.5, 0.6667, 0.0693], ["C", 0.5, 0.1667, 0.0693], ["C", 0.6667, 0.5, 0.0693], ["C", 0.8333, 0.8333, 0.0693], ["C", 0.6667, 1.0, 0.0693], ["C", 0.8333, 0.3333, 0.0693], ["C", 0.0, 0.6667, 0.0693], ["C", 0.0, 0.1667, 0.0693], ["Si", 0.1667, 0.5, 0.111], ["Si", 0.3333, 0.8333, 0.111], ["Si", 0.1667, 1.0, 0.111], ["Si", 0.3333, 0.3333, 0.111], ["Si", 0.5, 0.6667, 0.111], ["Si", 0.5, 0.1667, 0.111], ["Si", 0.6667, 0.5, 0.111], ["Si", 0.8333, 0.8333, 0.111], ["Si", 0.6667, 1.0, 0.111], ["Si", 0.8333, 0.3333, 0.111], ["Si", 0.0, 0.6667, 0.111], ["Si", 0.0, 0.1667, 0.111], ["C", 0.1667, 0.6667, 0.1249], ["C", 0.3333, 0.0, 0.1249], ["C", 0.1667, 0.1667, 0.1249], ["C", 0.3333, 0.5, 0.1249], ["C", 0.5, 0.8333, 0.1249], ["C", 0.5, 0.3333, 0.1249], ["C", 0.6667, 0.6667, 0.1249], ["C", 0.8333, 0.0, 0.1249], ["C", 0.6667, 0.1667, 0.1249], ["C", 0.8333, 0.5, 0.1249], ["C", 0.0, 0.8333, 0.1249], ["C", 0.0, 0.3333, 0.1249], ["Si", 0.1667, 0.6667, 0.1665], ["Si", 0.3333, 0.0, 0.1665], ["Si", 0.1667, 0.1667, 0.1665], ["Si", 0.3333, 0.5, 0.1665], ["Si", 0.5, 0.8333, 0.1665], ["Si", 0.5, 0.3333, 0.1665], ["Si", 0.6667, 0.6667, 0.1665], ["Si", 0.8333, 0.0, 0.1665], ["Si", 0.6667, 0.1667, 0.1665], ["Si", 0.8333, 0.5, 0.1665], ["Si", 0.0, 0.8333, 0.1665], ["Si", 0.0, 0.3333, 0.1665], ["C", 1.0, 0.5, 0.1803], ["C", 0.1667, 0.8333, 0.1803], ["C", 0.0, 0.0, 0.1803], ["C", 0.1667, 0.3333, 0.1803], ["C", 0.3333, 0.6667, 0.1803], ["C", 0.3333, 0.1667, 0.1803], ["C", 0.5, 0.5, 0.1803], ["C", 0.6667, 0.8333, 0.1803], ["C", 0.5, 1.0, 0.1803], ["C", 0.6667, 0.3333, 0.1803], ["C", 0.8333, 0.6667, 0.1803], ["C", 0.8333, 0.1667, 0.1803], ["Si", 1.0, 0.5, 0.222], ["Si", 0.1667, 0.8333, 0.222], ["Si", 0.0, 0.0, 0.222], ["Si", 0.1667, 0.3333, 0.222], ["Si", 0.3333, 0.6667, 0.222], ["Si", 0.3333, 0.1667, 0.222], ["Si", 0.5, 0.5, 0.222], ["Si", 0.6667, 0.8333, 0.222], ["Si", 0.5, 1.0, 0.222], ["Si", 0.6667, 0.3333, 0.222], ["Si", 0.8333, 0.6667, 0.222], ["Si", 0.8333, 0.1667, 0.222], ["C", 0.1667, 0.6667, 0.2359], ["C", 0.3333, 0.0, 0.2359], ["C", 0.1667, 0.1667, 0.2359], ["C", 0.3333, 0.5, 0.2359], ["C", 0.5, 0.8333, 0.2359], ["C", 0.5, 0.3333, 0.2359], ["C", 0.6667, 0.6667, 0.2359], ["C", 0.8333, 0.0, 0.2359], ["C", 0.6667, 0.1667, 0.2359], ["C", 0.8333, 0.5, 0.2359], ["C", 0.0, 0.8333, 0.2359], ["C", 0.0, 0.3333, 0.2359], ["H", 0.1667, 0.6667, 0.2595], ["H", 0.3333, 0.0, 0.2595], ["H", 0.1667, 0.1667, 0.2595], ["H", 0.3333, 0.5, 0.2595], ["H", 0.5, 0.8333, 0.2595], ["H", 0.5, 0.3333, 0.2595], ["H", 0.6667, 0.6667, 0.2595], ["H", 0.8333, 0.0, 0.2595], ["H", 0.6667, 0.1667, 0.2595], ["H", 0.8333, 0.5, 0.2595], ["H", 0.0, 0.8333, 0.2595], ["H", 0.0, 0.3333, 0.2595], ["O", 0.0486, 0.2578, 0.8137], ["O", 0.9749, 0.9698, 0.9648], ["Y", 0.5479, 0.3097, 0.9317], ["Y", 0.0697, 0.9249, 0.7332], ["Y", 0.7591, 0.8958, 0.7342], ["O", 0.2136, 0.7789, 0.9034], ["O", 0.0542, 0.6571, 0.8502], ["Y", 0.0443, 0.3063, 0.7389], ["O", 0.4735, 0.4833, 0.6413], ["O", 0.6868, 0.335, 0.9646], ["O", 0.5077, 0.8374, 0.849], ["O", 0.1643, 0.8342, 0.9647], ["O", 0.0603, 0.8568, 0.797], ["O", 0.013, 0.0159, 0.6397], ["O", 0.1361, 0.7943, 0.7015], ["O", 0.1709, 0.837, 0.6401], ["Y", 0.282, 0.3112, 0.6713], ["N", 0.1669, 0.3372, 0.9585], ["O", 0.6201, 0.497, 0.9047], ["O", 0.6503, 0.3409, 0.6405], ["Y", 0.9677, 0.3411, 0.9342], ["O", 0.2289, 0.0587, 0.9057], ["O", 0.2883, 0.7892, 0.7875], ["Y", 0.4876, 0.7862, 0.8015], ["O", 0.8431, 0.7268, 0.748], ["O", 0.8246, 0.5187, 0.7957], ["N", 0.7704, 0.923, 0.7999], ["Y", 0.2917, 0.4092, 0.8007], ["O", 0.7872, 0.1176, 0.8532], ["O", 0.3307, 0.6647, 0.7047], ["Y", 0.2681, 0.7688, 0.739], ["Y", 0.7938, 0.5311, 0.8715], ["Y", 0.1163, 0.1243, 0.9364], ["Y", 0.5208, 0.8082, 0.6703], ["Y", 0.3813, 0.239, 0.737], ["Y", 0.1118, 0.8923, 0.872], ["Y", 0.0164, 0.2275, 0.8661], ["O", 0.2679, 0.3869, 0.7538], ["O", 0.0103, 0.5097, 0.9654], ["O", 0.5634, 0.0927, 0.8006], ["O", 0.0681, 0.5506, 0.7516], ["O", 0.2225, 0.1168, 0.6992], ["O", 0.6858, 0.8468, 0.6405], ["O", 0.3203, 0.6537, 0.6424], ["Y", 0.0186, 0.0379, 0.8026], ["O", 0.8264, 0.2329, 0.7583], ["O", 0.7941, 0.4389, 0.697], ["Y", 0.5538, 0.0804, 0.861], ["O", 0.3207, 0.9724, 0.8476], ["O", 0.3356, 0.6753, 0.9629], ["O", 0.9107, 0.7498, 0.901], ["Y", 0.6788, 0.0015, 0.9345], ["Y", 0.3379, 0.5208, 0.9356], ["Y", 0.6545, 0.5132, 0.6726], ["Y", 0.3345, 0.9618, 0.9333], ["O", 0.7308, 0.0495, 0.7027], ["N", 0.5984, 0.3159, 0.7551], ["N", 0.5071, 0.002, 0.6465], ["Y", 0.9871, 0.8215, 0.6647], ["O", 0.5523, 0.104, 0.9091], ["Y", 0.3294, 0.0121, 0.6716], ["O", 0.3046, 1.0, 0.7496], ["O", 0.995, 0.4919, 0.6393], ["O", 0.835, 0.1747, 0.6397], ["Y", 0.9193, 0.094, 0.6736], ["O", 0.6649, 0.8307, 0.964], ["O", 0.0091, 0.079, 0.7533], ["N", 0.8159, 0.6566, 0.6422], ["O", 0.1946, 0.4579, 0.8929], ["O", 0.3245, 0.1699, 0.6403], ["Y", 0.7659, 0.6979, 0.7958], ["O", 0.3419, 0.2274, 0.7995], ["O", 0.5087, 0.9958, 0.9646], ["O", 0.8428, 0.6608, 0.9643], ["Y", 0.8254, 0.4907, 0.744], ["O", 0.4485, 0.4157, 0.7038], ["Y", 0.6959, 0.2164, 0.6718], ["Y", 0.125, 0.5564, 0.6763], ["O", 0.5185, 0.5979, 0.7858], ["O", 0.8317, 0.1654, 0.9648], ["Y", 0.2577, 0.6653, 0.8668], ["Y", 0.7976, 0.1477, 0.8044], ["Y", 0.5927, 0.3276, 0.8034], ["O", 0.3418, 0.1631, 0.9612], ["O", 0.0049, 0.0207, 0.853], ["Y", 0.3089, 0.995, 0.8004], ["O", 0.5105, 0.5008, 0.9608], ["O", 0.7427, 0.6787, 0.8431], ["O", 0.2607, 0.5774, 0.8216], ["O", 0.6562, 0.8326, 0.9038], ["Y", 0.07, 0.6285, 0.8035], ["Y", 0.7184, 0.7009, 0.9313], ["Y", 0.7393, 0.8725, 0.8591], ["O", 0.9201, 0.9201, 0.6996], ["Y", 0.4521, 0.5895, 0.7323], ["O", 0.507, 0.1344, 0.7027], ["Y", 0.009, 0.6643, 0.9335], ["Y", 0.5965, 0.1076, 0.7437], ["N", 0.0855, 0.3271, 0.6893], ["O", 0.9435, 0.1461, 0.9099], ["O", 0.6518, 0.3128, 0.8491], ["O", 0.8972, 0.4613, 0.9061], ["O", 0.6236, 0.7184, 0.7024], ["O", 0.52, 0.8434, 0.75]]}, "definitions": "The barrier for holes is the channel's valence edge less the insulator's, and that for electrons is the insulator's conduction edge less the channel's. By our own rule, the glass's valence edge passes over one filled level for every 20 anions, which in oxides usually puts it 0.2 to 0.7 eV under the highest, and with nitrogen can put it further. Its conduction edge passes over up to as many empty levels that are spread over fewer than ten atoms.", "run_times": ["r²SCAN and HSE06 on the channel's crystal (8 atoms): 8 s on 16 vCPUs (Intel Xeon).", "melt, quench and vibrations of the glass with PET-MAD, 6 runs (102 atoms): 1,821 to 2,378 s each on 4 vCPUs (AMD EPYC).", "r²SCAN relaxation of the glass in the DFT code, 6 runs (102 atoms): 200 to 579 s each on 16 vCPUs (AMD EPYC, Intel Xeon).", "levels of the glass in the DFT code, once with HSE06 and twice with dielectric-dependent PBE0, 6 runs (102 atoms): 327 to 630 s each on 16 vCPUs (AMD EPYC, Intel Xeon).", "melt and quench of the insulator on the channel with PET-MAD, 10 runs (272 atoms): 555 to 1,531 s each on 16 vCPUs (AMD EPYC, Intel Xeon).", "r²SCAN relaxation of the stack in the DFT code, 10 runs (368 atoms): 275 to 807 s each on 16 vCPUs (AMD EPYC, Intel Xeon)."]}